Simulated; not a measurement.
{"formula": "Ba2MgAu6Al", "space_group": "R-3m", "property": "plasma frequency and Fermi velocity", "method": {"name": "r²SCAN", "program": "The DFT code and BoltzTraP2 26.3.1", "known_error": "In our tests on 28 metals, its plasma frequencies missed the measured ones by 13% in the median and were mostly too high, most of all in the magnets Fe and FeSn, at 1.7 and 2.6 times the measured."}, "notes": ["BoltzTraP2 interpolated the bands from 111 irreducible k-points. The sums over the Fermi surface are at 300 K, without spin–orbit coupling. The plasma frequency is Drude's, unscreened. All electrons are taken to have one mean free path λ, which isn't calculated. Correlations that make electrons heavier are left out."], "structure": {"cell": {"a": 6.893, "c": 18.303}, "sites": [["Ba", "6c", 0, 0, 0.2829], ["Mg", "3a", 0, 0, 0], ["Au", "18h", 0.1384, 0.8616, 0.1147], ["Al", "3b", 0, 0, 0.5]], "relaxed_in": "r²SCAN", "starting_structure": "a calculated one from the Alexandria database"}, "values": {"plasma_frequency_eV": 3.95, "rms_fermi_velocity_1e5_m_per_s": 6.18, "resistivity_times_mean_free_path_1e-16_ohm_m2": 21.2, "lowest_plasma_frequency_eV": 2.31, "highest_plasma_frequency_eV": 4.56, "resistivity_times_mean_free_path_along_best_axis_1e-16_ohm_m2": 16.3, "resistivity_times_mean_free_path_along_worst_axis_1e-16_ohm_m2": 53.3}, "ground_state": {"method": "r²SCAN", "program": "dft", "energy_above_hull_meV_per_atom": 83, "magnetic_order": "none"}, "notes_on_the_results": {"notes": ["The plasma frequency is 4.56 eV in the ab plane and 2.31 along c, with a root mean square of 3.95. On their own k-mesh, these sums have 0.39 states per eV and atom at the Fermi level.", "The resistivity times λ is 16.3 × 10⁻¹⁶ Ω m² in the ab plane and 53.3 along c, with a harmonic mean of 21.2."]}, "run_times": {"this_property": ["r²SCAN single point with band energies (10 atoms, 6×6×6 k-mesh, bands at 44 k-points): 40 s on 4 vCPUs (Intel Xeon).", "r²SCAN single point with band energies, 2 runs (10 atoms, 6×6×6 k-mesh): 11 s (bands at 320 k-points) and 16 s (bands at 111 k-points) on 16 vCPUs.", "BoltzTraP2, band interpolation and Boltzmann transport, 2 runs (10 atoms, 5 bands): 3 s (44 irreducible k-points) and 3 s (111 irreducible k-points) on 4 vCPUs (AMD EPYC).", "Together these used 10 vCPU-minutes."]}}